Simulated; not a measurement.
{"formula": "Ca3Ir4Sn4", "space_group": "I-43m", "property": "Bader charges", "method": {"name": "r²SCAN, with Bader's analysis of the density", "program": "our DFT code", "known_error": "In our tests on over 100 crystals, our DFT code's and VASP's mean charges of an element differed by 0.01 e in the median, and by about 0.3 e at most, in perchlorates, where our DFT code's match a calculation with all the electrons."}, "notes": ["A Bader charge is not an oxidation state: in a salt it's usually smaller, and in an alloy it also counts how the atoms share the space.", "Our own script averages the atoms' charges, and gives any maximum of the density on a bond between two like atoms of a non-metal or metalloid to those atoms.", "Electrons between the atoms, as in an electride, count as an atom's unless the density has a maximum there.", "The values leave out spin–orbit coupling."], "structure": {"cell": {"a": 8.005}, "sites": [["Ca", "6b", 0, 0.5, 0.5], ["Ir", "8c", 0.126, 0.126, 0.126], ["Sn", "8c", 0.3075, 0.3075, 0.3075]], "relaxed_in": "r²SCAN", "starting_structure": "a calculated one from the Alexandria database"}, "values": {"mean_charges_e": {"Ca": 1.43, "Ir": -1.26, "Sn": 0.19}, "mean_basin_volumes_Å3": {"Ca": 15.6, "Ir": 26.2, "Sn": 26.2}}, "ground_state": {"method": "r²SCAN", "program": "our DFT code", "energy_above_hull_meV_per_atom": 47, "magnetic_order": "none"}, "run_times": {"this_property": ["Our DFT code, r²SCAN single point with Bader charges (11 atoms, 7×7×7 k-mesh): 29 s on 4 vCPUs (AMD EPYC)."]}}